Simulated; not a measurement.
{"formula": "Sr4Tl3Pb", "space_group": "I4/mmm", "property": "relaxed structure and formation energy", "method": {"name": "r²SCAN", "program": "our DFT code", "known_error": "On alloys and other crystals with few anions or none in our tests, it missed measured formation enthalpies by 0.05 eV per atom and volumes by 1.5% on average. Its competing phases and elements may have used any of our builds. Put on one zero, their energies agreed within 0.13 meV per atom in nine of ten, but about one magnetic run in fifty ended in another state."}, "notes": ["A learned potential took the relaxation's first steps, and DFT finished it. No distortion of lower symmetry was looked for, except any that an order of spins or orbitals brings, so the crystal may be unstable against one.", "The values with spin–orbit coupling rest on a further run, with no atom moved and the spins started along c. All the others leave it out. In our tests on six compounds, our DFT code and VASP differed by 0.01 eV per atom on average in the coupling's effect on the formation energy.", "The hull is built from a list of measured and predicted phases of these elements, in the same method. Most of those were relaxed by a learned potential and then loosely by DFT, which in a few left the potential's cell as it was.", "Without spin–orbit coupling, which lowers free atoms of Tl, Pb, Bi and Po, the cohesive energy is too high.", "The states at the Fermi level are averaged over about 0.1 eV.", "A label such as Tl1 counts that element's sites, in the structure's order.", "The formation energy is relative to fcc Sr (ferromagnetic in r²SCAN, unlike the real metal; the moments lower that metal by about 8 meV per Sr atom), hcp Tl and fcc Pb.", "Our list of phases has no other structure of this formula, so none was compared."], "caution": "Some of these results are doubtful; see the notes after them.", "structure": {"cell": {"a": 5.753, "c": 16.441}, "sites": [["Sr", "8g", 0, 0.5, 0.1255], ["Tl", "2a", 0, 0, 0], ["Tl", "4e", 0, 0, 0.248], ["Pb", "2b", 0, 0, 0.5]], "relaxed_in": "r²SCAN", "before_relaxation": {"source": "a calculated one from the Alexandria database", "space_group": "I4/mmm", "cell": {"a": 5.83, "c": 16.392}, "sites": [["Sr", "8g", 0, 0.5, 0.1262], ["Tl", "2a", 0, 0, 0], ["Tl", "4e", 0, 0, 0.2487], ["Pb", "2b", 0, 0, 0.5]]}}, "values": {"formation_energy_eV_per_atom": -0.563, "energy_above_hull_meV_per_atom": 12, "cohesive_energy_eV_per_atom": 2.59, "band_gap_eV": 0.0, "states_at_fermi_level_per_eV_per_atom": 0.46, "unenhanced_sommerfeld_coefficient_mJ_per_K2_per_mol_of_atoms": 1.08, "density_g_per_cm3": 7.15, "volume_Å3_per_atom": 34.01, "magnetic_order": "antiferromagnetic", "kind_of_order_is_decided_in_this_method": true, "net_moment_μB_per_formula_unit": 0.0, "formation_energy_with_spin_orbit_eV_per_atom": -0.612, "band_gap_with_spin_orbit_eV": 0.0, "states_at_fermi_level_with_spin_orbit_per_eV_per_atom": 0.51, "dimensions_of_bonding": 3, "is_polar": false, "nearest_neighbours_Å": {"Sr–Tl": 3.51, "Sr–Pb": 3.54}, "neighbours": {"Sr": "6 Tl (2 at 3.51, 2 at 3.54 and 2 at 3.55 Å), 2 Pb at 3.54 Å and 6 Sr (4 at 4.07, 1 at 4.09 and 1 at 4.13 Å)", "Tl1": "8 Sr at 3.54 Å", "Tl2": "8 Sr (4 at 3.51 and 4 at 3.55 Å)", "Pb": "8 Sr at 3.54 Å"}, "lowest_mixture_of_other_formulas": [{"formula": "SrTl", "space_group": "Pm-3m", "share_of_atoms": 0.5, "formation_energy_eV_per_atom": -0.518, "structure_is_from": "the Materials Project"}, {"formula": "Sr2TlPb", "space_group": "P2_1/m", "share_of_atoms": 0.5, "formation_energy_eV_per_atom": -0.632, "structure_is_by_analogy": true}], "energy_above_that_mixture_meV_per_atom": 12}, "notes_on_the_results": {"notes": ["The relaxed crystal is itself among the listed phases, one from Alexandria.", "Only some starts reach its moments, and DFT often gives such a metal moments that the real one lacks, so this one's may not be real."]}, "run_times": {"relaxation_and_ground_state": ["The learned potential PET-MAD, first guess at the structure, which DFT may not use (8 atoms): 14 s on 4 vCPUs (AMD EPYC).", "Our DFT code, r²SCAN single point, 11 runs: from 5 s (8 atoms, 144 k-points, light settings) to 29 s (16 atoms, 72 k-points, spin-polarised, light settings) on 4 vCPUs, summing to 2.7 min.", "Our DFT code, r²SCAN single point, 3 runs (16 atoms, spin-polarised): from 14 s (72 k-points, light settings) to 26 s (196 k-points) on 16 vCPUs (Intel Xeon), summing to 56 s.", "Our DFT code, r²SCAN relaxation (8 atoms, 147 k-points, 5 steps): 16 s on 4 vCPUs (Intel Xeon).", "Our DFT code, r²SCAN relaxation (16 atoms, 196 k-points, spin-polarised, 4 steps): 51 s on 16 vCPUs (Intel Xeon).", "Our DFT code, r²SCAN single point with band energies (16 atoms, 196 k-points, bands at 63 k-points, spin-polarised): 70 s on 16 vCPUs (Intel Xeon).", "Our DFT code, r²SCAN single point with density of states (16 atoms, 36 k-points, 288-point k-mesh for the density of states, spin-polarised): 36 s on 16 vCPUs (Intel Xeon).", "Our DFT code, r²SCAN+SOC single point with density of states (16 atoms, 36 k-points, 288-point k-mesh for the density of states): 64 s on 16 vCPUs (AMD EPYC).", "Together these used 87 vCPU-minutes."]}}